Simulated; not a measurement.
{"formula": "C14H14CdCl2N2O4", "space_group": "P-1", "property": "band gap", "method": {"name": "HSE06, without phonons or spin–orbit coupling, but for the values that name the coupling", "program": "dft", "known_error": "In our tests on 150 semiconductors to which it gave 1 to 4 eV, HSE06 missed the measured gap by 0.3 eV on average, and was up to about 1 eV too narrow in ionic ones."}, "notes": ["HSE06's band edges were sought on its k-mesh, at points where the ground state's bands lie at or near their edges, and where its own levels pointed to a narrower gap. So a place that symmetry doesn't fix is usually taken from those bands, and is only rough.", "Coordinates of k are in the reciprocal axes of the conventional cell."], "values": {"band_gap_eV": 3.87, "gap_type": "indirect", "valence_top_at": "zone-boundary point k = (0, 0.5, 0)", "conduction_bottom_at": "zone-boundary point k = (0, 0, 0.5)", "least_direct_gap_eV": 4.05, "least_direct_gap_at": "near k = (0.07, −0.37, 0.2)", "band_gap_with_spin_orbit_eV": 3.87}, "structure": {"cell": {"a": 6.294, "b": 7.398, "c": 17.153, "alpha": 96.33, "beta": 97.12, "gamma": 103.91}, "sites": [["N", "2i", 0.1372, 0.3239, 0.4124], ["N", "2i", 0.2991, 0.8787, 0.3308], ["H", "2i", -0.0253, 0.305, 0.4189], ["H", "2i", 0.074, 0.5292, 0.8344], ["H", "2i", -0.0057, 0.9261, 0.2172], ["H", "2i", 0.0699, 0.0626, 0.0944], ["H", "2i", 0.1577, 0.6358, 0.7062], ["H", "2i", 0.1583, 0.7717, 0.322], ["H", "2i", 0.2287, 0.4186, 0.4595], ["H", "2i", 0.2321, 0.6585, 0.0274], ["H", "2i", 0.238, 0.8839, 0.839], ["H", "2i", 0.3112, 1.0135, 0.7138], ["H", "2i", 0.3758, 0.2837, 0.9597], ["H", "2i", 0.4275, 0.828, 0.3529], ["H", "2i", 0.3833, 0.4586, 0.756], ["H", "2i", 0.4662, 0.5676, 0.6283], ["Cd", "2i", 0.238, 0.0499, 0.4472], ["C", "2i", 0.0118, 0.4023, 0.2823], ["C", "2i", 0.0585, 0.4618, 0.2108], ["C", "2i", 0.1633, 0.9727, 0.2056], ["C", "2i", 0.1825, 0.3894, 0.3399], ["C", "2i", 0.2051, 0.0474, 0.1368], ["C", "2i", 0.2775, 0.5101, 0.1969], ["C", "2i", 0.3385, 0.9529, 0.2597], ["C", "2i", 0.3385, 0.5781, 0.1228], ["C", "2i", 0.4045, 0.9232, 0.8252], ["C", "2i", 0.4016, 0.4398, 0.3262], ["C", "2i", 0.4226, 0.1009, 0.1211], ["C", "2i", 0.4448, 0.9944, 0.7559], ["C", "2i", 0.4475, 0.4995, 0.2553], ["C", "2i", 0.4812, 0.1875, 0.0508], ["O", "2i", 0.1735, 0.599, 0.0735], ["O", "2i", 0.3156, 0.2171, 0.0038], ["O", "2i", 0.3246, 0.7699, 0.9611], ["O", "2i", 0.4671, 0.3875, 0.8893], ["Cl", "2i", 0.1626, 0.172, 0.5891], ["Cl", "2i", 0.3498, 0.7611, 0.515]], "relaxed_in": "r²SCAN+rVV10", "starting_structure": "a measured one from the Crystallography Open Database"}, "ground_state": {"method": "r²SCAN+rVV10", "program": "dft", "energy_above_hull_meV_per_atom": 154, "band_gap_eV": 3.13, "magnetic_order": "none"}, "notes_on_the_results": {"notes": ["Spin–orbit coupling doesn't change the gap in r²SCAN on this structure, and so is taken not to change HSE06's."]}, "run_times": {"this_property": ["HSE06 single point with band energies (74 atoms, 9 k-points, bands at 8 k-points): 37 s on 32 vCPUs (AMD EPYC).", "r²SCAN single point, 2 runs (74 atoms): 13 s (18 k-points) and 41 s (50 k-points) on 16 vCPUs (AMD EPYC).", "r²SCAN single point with band energies, 3 runs (74 atoms, 18 k-points): from 19 s (bands at 15 k-points) to 43 s (bands at 75 k-points) on 16 vCPUs (AMD EPYC), summing to 91 s.", "r²SCAN+SOC single point with band energies (74 atoms, 18 k-points, with a search for the band edges over many further k-points): 39 s on 16 vCPUs (AMD EPYC).", "Together these used 69 vCPU-minutes.", "Of these, the runs added for a study of the band edges with spin–orbit coupling (methods run: r²SCAN, r²SCAN+SOC) used 49 vCPU-minutes.", "A calculation may also rest on runs that weren't added for it."]}}